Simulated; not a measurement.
{"formula": "Ca3ZnGa3Ge2", "space_group": "P-62m", "property": "electric field gradients and quadrupole couplings", "method": {"name": "r²SCAN", "program": "dft", "known_error": "In our tests on 74 crystals, 83 quadrupole couplings of various elements lay typically 10% from the measured ones, and within 25% four times in five, though small ones can be far off."}, "notes": ["The gradients are for atoms at rest. Vzz is the tensor's principal value of largest size. A coupling is the size of eQVzz/h, for the isotope's tabulated quadrupole moment Q (Stone, IAEA, INDC(NDS)-0833, 2021)."], "caution": "Some of these results are doubtful; see the notes after them.", "values": {"sites": {"Ca": {"Vzz_1e21_V_per_m2": 1.46, "asymmetry": 0.69, "isotope": "43Ca", "quadrupole_coupling_size_MHz": 1.44, "highest_NQR_line_MHz": 0.293}, "Zn": {"Vzz_1e21_V_per_m2": -0.62, "asymmetry": 0.0, "isotope": "67Zn", "quadrupole_coupling_size_MHz": 1.82, "highest_NQR_line_MHz": 0.546}, "Ga": {"Vzz_1e21_V_per_m2": -3.34, "asymmetry": 0.12, "Vzz_axis": "along c", "isotope": "69Ga", "quadrupole_coupling_size_MHz": 13.8, "highest_NQR_line_MHz": 6.93}, "Ge": {"Vzz_1e21_V_per_m2": -15.6, "asymmetry": 0.0, "isotope": "73Ge", "quadrupole_coupling_size_MHz": 74.1, "highest_NQR_line_MHz": 12.3}}}, "structure": {"cell": {"a": 7.064, "c": 4.324}, "sites": [["Ca", "3f", 0.4167, 0, 0], ["Zn", "1a", 0, 0, 0], ["Ga", "3g", 0.7562, 0, 0.5], ["Ge", "2d", "1/3", "2/3", 0.5]], "relaxed_in": "r²SCAN", "starting_structure": "a calculated one from the Alexandria database"}, "ground_state": {"method": "r²SCAN", "program": "dft", "energy_above_hull_meV_per_atom": 76, "magnetic_order": "none"}, "notes_on_the_results": {"notes": ["By Löwdin's projections, Ga's p orbital along the axis of Vzz holds 0.95 electrons, and the two across it 0.70 each on average. These counts move charge from anions to cations, so they compare only between sites with like neighbours, and to about 0.03 electron. In our tests such counts followed large changes of a gradient, but not always those of about 10%.", "At Ca, Zn and Ge, a coarser mesh of k-points may change the gradient by up to a quarter, or by 0.04 × 10²¹ V/m² where it is small."]}, "run_times": {"this_property": ["r²SCAN single point with electric field gradients (9 atoms, 2,736 k-points): 23 s on 16 vCPUs (AMD EPYC).", "r²SCAN single point with electric field gradients (9 atoms, 1,215 k-points): 34 s on 4 vCPUs (AMD EPYC).", "r²SCAN single point (9 atoms, 588 k-points): 15 s on 4 vCPUs (AMD EPYC).", "Together these used 9.4 vCPU-minutes."]}}